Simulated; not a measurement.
{"formula": "GaAs", "space_group": "F-43m", "property": "point defect", "of": {"defect": "interstitial Ag"}, "method": {"name": "DD-RSH-CAM supercell at one k-point, with the atoms relaxed from where r²SCAN left them after a search in PBEsol, and corrected for its size, with r²SCAN's changes of energy in a larger supercell of 128 atoms", "program": "VASP 6.6.1, with our DFT code for the band gap and the permittivities, and pydefect 0.10.1 for the correction", "known_error": "Only four levels of V to Ni in semiconductors were checked, which were 0.5 eV from measured ones on average and up to 1.2; those tests had no larger supercell, no relaxation in the hybrid and no 4d or 5d guest. This method failed a later check on impurities of many sorts, though it would have passed without the cases in Ge. It missed 6 of 24 measured levels, and we allowed at most a fifth. With each missed one put at a band edge, it was off by 19% of the gap on average, and a guess of mid-gap by 28%. That leaves out 82 more, which it hadn't settled or hadn't been run for. Of the 17 in hosts other than Ge it missed 3, and was off by 14%, against that guess's 25%."}, "notes": ["VASP then relaxed the perfect cell and five of the defect's structures in DD-RSH-CAM, on the same lattice. The perfect cell's atoms hardly moved. The valence-band top is the perfect cell's highest level, moved by r²SCAN's step from its k-point to the true top, and the gap of 1.5 eV is DD-RSH-CAM's by our DFT code. DD-RSH-CAM's share of exact exchange falls from 100% at short range to 9% at long range, which is the inverse of the crystal's electronic permittivity, and is half way between at 0.4 Å.", "Where Ag has a partly filled d or f shell, its levels are less sure, since its starting structures and spins come from semilocal functionals, and a hybrid too can misplace such a shell.", "Only its likeliest places were calculated, so a lower one may have been missed. Only the nearest neighbours are listed, so longer bonds may be left out.", "A shallow level's depth isn't the hybrid's own, since the model takes its mass and permittivity from the study in r²SCAN."], "values": {"host_band_gap_eV": 1.53, "stable_charges": [1, 0], "transition_levels": [{"charges": "+1/0", "above_valence_band_eV": 1.53, "below_conduction_band_eV": 0.0, "kind": "shallow donor"}]}, "structure": {"cell": {"a": 5.666}, "sites": [["Ga", "4a", 0, 0, 0], ["As", "4c", 0.25, 0.25, 0.25]], "relaxed_in": "r²SCAN", "starting_structure": "a measured one from the Crystallography Open Database"}, "ground_state": {"method": "r²SCAN", "program": "our DFT code", "energy_above_hull_meV_per_atom": 0, "magnetic_order": "none"}, "notes_on_the_results": {"notes": ["Charges from +3 to −3 were calculated, in a supercell of 54 atoms whose images lie 12.0 Å apart. There, at one mean-value k-point, away from Γ, VASP relaxed 18 defect structures with PBEsol, and then, with r²SCAN, the best at each charge that the defect held. A relaxation stops, often at its first step in the second functional, once it is predicted to gain under 4 meV more in the first or 8 meV in the second, and that gain is counted. One that runs out of steps may have up to 50 meV left. The size correction (after Kumagai and Oba) uses a static permittivity of 13.6.", "With r²SCAN, VASP also relaxed the states that are stable or nearly so in a larger supercell, of 128 atoms whose images lie 16.0 Å apart, and corrected them likewise. That changed their energies by −0.01 eV at +1. DD-RSH-CAM wasn't run in that cell, and its energies at those charges are given the same changes.", "As the Fermi level rises through the gap, the defect's charge goes from +1 to 0. (+1/0) is shallow: no deeper state of its electron was found, and a hydrogen-like model with a calculated band mass of 0.072 free-electron masses binds it by under 0.01 eV. No negative state was found to be stable in the gap.", "Counting from the valence-band top, the study from r²SCAN's energies, in HSE06's gap of 1.4 eV, has (+1/0) shallow, under 0.01 eV from the conduction-band bottom by a hydrogen-like model.", "At a charge of +1, it has 4 Ga at 2.62 Å and 6 As at 2.85 to 2.88 Å.", "The defect's own relaxation in DD-RSH-CAM gained 0.01 eV at +1, 0.01 eV at 0, 0.01 eV at −1, 0.01 eV at −2 and 0.02 eV at −3.", "The functionals r²SCAN, HSE06 and DD-RSH-CAM agree that this defect can turn positive (a donor level), and that it is stable at a charge of +1 and 0. A level counts here however deep it is, and needn't dope the crystal. The one level that can be compared is (+1/0): r²SCAN, HSE06 and DD-RSH-CAM make it shallow by the same hydrogen-like model, and differ by under 1% of the gap. These results aren't independent: each hybrid starts from r²SCAN's structures and spins and tries no other charge, and r²SCAN takes HSE06's band edges.", "Across a series of dopants between the atoms in this crystal, r²SCAN, HSE06 and DD-RSH-CAM mostly agree on the trend of the levels that all three give as values. Among 16 dopants, 66 pairs of those levels have the same charges and lie at least 5% of the gap apart in some functional, and all three put 65 of these pairs in the same order. That leaves out any level that one of them doesn't settle, on which they may agree less. On whether a dopant can turn positive, negative, both or neither anywhere in the gap, they agree for 18 of the 18 whose stable charges all three give.", "The remaining notes are on the crystal's structure and ground state.", "At its size, the gap in r²SCAN is typically 20 to 40% too narrow, by our tests, and can be under half the real one."]}, "run_times": {"this_property": ["Our DFT code, r²SCAN DFPT permittivity and Born charges with their ground state (2 atoms, 8×8×8 k-mesh, further k-points of its own for the field's response): 8 s on 4 vCPUs (Intel Xeon).", "Our DFT code, RPA@r²SCAN dielectric matrix at one q-point with its ground state (2 atoms, 2×2×2 k-mesh, 408 empty bands, 150 eV screening cutoff): 3 s on 4 vCPUs (Intel Xeon).", "Our DFT code, DD-RSH-CAM single point (2 atoms, 7×7×7 k-mesh): 7 s on 16 vCPUs (Intel Xeon).", "Our DFT code, DD-RSH-CAM's screened stand-in single point with band energies (2 atoms, 7×7×7 k-mesh, bands at 1 k-point): 9 s on 16 vCPUs (Intel Xeon).", "Our DFT code, r²SCAN single point (2 atoms, 6×6×6 k-mesh): 3 s on 4 vCPUs (AMD EPYC).", "Our DFT code, HSE06 single point with band energies (2 atoms, 7×7×7 k-mesh, bands at 1 k-point): 8 s on 16 vCPUs (AMD EPYC).", "Our DFT code, r²SCAN single point with band energies (2 atoms, 7×7×7 k-mesh, bands at 4 k-points): 4 s on 4 vCPUs (AMD EPYC).", "Our DFT code, r²SCAN DFPT Γ-point phonons, permittivity and Born charges with their ground state (2 atoms, 8×8×8 k-mesh, further k-points of its own for the field's response): 16 s on 4 vCPUs (Intel Xeon).", "pydefect, finite-size charge corrections, 27 runs: 2 to 3 s each on 4 vCPUs, summing to 67 s.", "Its runs, timed or not, include those on the perfect crystal, and the semilocal search for the defect's structures."]}}